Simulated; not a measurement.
{"formula": "Li3GaGeO5", "space_group": "Pna2_1", "property": "band gap under pressure", "method": {"name": "r²SCAN, from cells of slightly less and more volume with the shape and atoms relaxed, at 0 K", "program": "dft", "known_error": "In our tests of r²SCAN on nine mostly stiff crystals without moments, the gap's dE/d ln V was on average 1.0 eV from the measured one and its dE/dP 7 meV per GPa, though a soft crystal's error per GPa can be many times that."}, "notes": ["The remaining notes are on the crystal's structure and ground state.", "The gap in r²SCAN is typically 20 to 30% too narrow, by our tests."], "caution": "Some of these results are doubtful; see the notes after them.", "values": {"gap_slope_with_pressure_meV_per_GPa": null, "gap_slope_with_log_volume_eV": null, "least_direct_gap_slope_with_log_volume_eV": -2.43, "hydrostatic_bulk_modulus_GPa": 84.2}, "structure": {"cell": {"a": 5.448, "b": 15.779, "c": 4.932}, "sites": [["Li", "4a", 0.161, 0.0045, 0], ["Li", "4a", 0.1705, 0.1969, 0.0028], ["Li", "4a", 0.1758, 0.5967, 0.0028], ["Ga", "4a", 0.1699, 0.7993, 0.0033], ["Ge", "4a", 0.1608, 0.4035, 0.9977], ["O", "4a", 0.1416, 0.6021, 0.3948], ["O", "4a", 0.1531, 0.2052, 0.4007], ["O", "4a", 0.1795, 0.9919, 0.3932], ["O", "4a", 0.1792, 0.3946, 0.3606], ["O", "4a", 0.183, 0.8089, 0.3808]], "relaxed_in": "r²SCAN", "starting_structure": "a calculated one from the Materials Project"}, "ground_state": {"method": "r²SCAN", "program": "dft", "energy_above_hull_meV_per_atom": 0, "band_gap_eV": 4.14, "magnetic_order": "none"}, "notes_on_the_results": {"notes": ["With 2% less and more volume (steps of 0.02 in ln V), and the shape and atoms relaxed, the pressure changes by +1.76 and −1.60 GPa, which is a bulk modulus of 84.2 GPa. Each 1% of volume changes a by 0.29%, b by 0.39% and c by 0.31%.", "The r²SCAN gap changes by +56 meV when squeezed and by −65 meV when stretched. Those make no single slope, as the top of the valence bands moves to another k-point when squeezed. The squeezed side alone gives a dE/d ln V of −2.82 eV and the stretched side −3.27, and neither counts as a result.", "The least direct gap changes by +50 meV when squeezed and by −47 meV when stretched, so its dE/d ln V is −2.43 eV and its dE/dP is 28.9 meV per GPa."]}, "run_times": {"this_property": ["r²SCAN relaxation in a fixed cell, 6 runs (40 atoms, 100 k-points): from 29 s (3 steps) to 58 s (5 steps) on 16 vCPUs (AMD EPYC), summing to 4.1 min.", "r²SCAN single point with band energies, 3 runs (40 atoms, 24 k-points, bands at 49 k-points): 19 to 25 s each on 16 vCPUs (AMD EPYC), summing to 65 s.", "Together these used 83 vCPU-minutes."]}}